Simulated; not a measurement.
{"formula": "Tl3La2MnS6", "space_group": "C2/m", "property": "electric field gradients and quadrupole couplings", "method": {"name": "r²SCAN+rVV10", "program": "dft", "known_error": "In our tests on 74 crystals, none a known magnet or with a U, 83 quadrupole couplings lay typically 10% from the measured ones, but small ones can be far off, and in four salts with nearly degenerate d orbitals Fe's Mössbauer splittings were mostly 1.6 to 3 times too large."}, "notes": ["The gradients are for atoms at rest. Vzz is the tensor's principal value of largest size. A coupling is the size of eQVzz/h, for the isotope's tabulated quadrupole moment Q (Stone, IAEA, INDC(NDS)-0833, 2021). A site's number counts its element's sites in the structure's order.", "Spin–orbit coupling is left out, which can move the gradients at and beside Tl. In our tests it moved some heavy elements' by next to nothing, and Bi's in Bi₂Se₃ by over half.", "We haven't compared a gradient at Tl1 and Tl2 with measurement, so the known error doesn't cover it.", "The gradients are those of the magnetic state, whose order, uneven filling of the orbitals or slight distortion can give a site a gradient or an asymmetry that the structure's symmetry forbids. Where it makes a site's atoms differ, the largest is given. An NQR line leaves out the hyperfine field of that order, which would split it.", "The remaining notes are on the crystal's structure and ground state.", "Without a U, the gap in r²SCAN+rVV10 of a compound with moments on an open d shell can be several times too narrow.", "r²SCAN+rVV10 can choose the wrong magnetic order, or give one to a crystal that really has none."], "caution": "Some of these results are doubtful; see the notes after them.", "structure": {"cell": {"a": 7.146, "b": 11.93, "c": 7.759, "beta": 108.71}, "sites": [["Tl", "2a", 0, 0, 0], ["Tl", "4g", 0, 0.3278, 0], ["La", "4h", 0, 0.1647, 0.5], ["Mn", "2d", 0, 0.5, 0.5], ["S", "4i", 0.2552, 0, 0.7319], ["S", "8j", 0.2077, 0.3566, 0.6864]], "relaxed_in": "r²SCAN+rVV10", "starting_structure": "a calculated one from the Alexandria database"}, "values": {"sites": {"Tl1": {"Vzz_1e21_V_per_m2": 9.33, "asymmetry": 0.89}, "Tl2": {"Vzz_1e21_V_per_m2": 7.32, "asymmetry": 0.52}, "La": {"Vzz_1e21_V_per_m2": 7.23, "asymmetry": 0.24, "isotope": "139La", "quadrupole_coupling_size_MHz": 36.0, "highest_NQR_line_MHz": 7.67}, "Mn": {"Vzz_1e21_V_per_m2": 1.54, "asymmetry": 0.35, "Vzz_axis": "at 85° to its shortest bond (to S)", "isotope": "55Mn", "quadrupole_coupling_size_MHz": 12.3, "highest_NQR_line_MHz": 3.61}, "S1": {"Vzz_1e21_V_per_m2": 1.98, "asymmetry": 0.38, "isotope": "33S", "quadrupole_coupling_size_MHz": 3.33, "highest_NQR_line_MHz": 1.7}, "S2": {"Vzz_1e21_V_per_m2": 6.65, "asymmetry": 0.35, "isotope": "33S", "quadrupole_coupling_size_MHz": 11.2, "highest_NQR_line_MHz": 5.69}}}, "ground_state": {"method": "r²SCAN+rVV10", "program": "dft", "energy_above_hull_meV_per_atom": 74, "magnetic_order": "antiferromagnetic"}, "notes_on_the_results": {"notes": ["By Löwdin's projections, Mn's d orbitals hold 5.31 electrons, and dxy + dx²−y² − (dxz + dyz)/2 − dz² is −0.14, with z along the axis of Vzz. These counts move charge from anions to cations, so they compare only between sites with like neighbours, and to about 0.03 electron. A positive imbalance makes Vzz more positive, but uneven p orbitals, which aren't counted, often outweigh it.", "Where the asymmetry is near 1, Vzz's sign and axis say little."]}, "run_times": {"this_property": ["r²SCAN+rVV10 single point with electric field gradients (24 atoms, 80 k-points, spin-polarised): 32 s on 16 vCPUs (Intel Xeon).", "r²SCAN+rVV10 single point (24 atoms, 80 k-points, spin-polarised): 76 s on 16 vCPUs (Intel Xeon).", "Together these used 29 vCPU-minutes."]}}